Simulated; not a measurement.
{"formula": "CeBiOSe2", "space_group": "P4/nmm", "property": "orbital make-up of the electronic states", "method": {"name": "r²SCAN, with Löwdin's projections of the states", "program": "our DFT code", "known_error": "In our tests on 61 crystals, our DFT code and VASP agreed within 0.05 eV on a centre and 1 point on a share nine times in ten, but another choice of orbitals often changes a share by 10 to 60% of itself, and typically moves a centre by 0.1 eV, or by 0.3 for an early metal's d and 0.7 for a metal's p."}, "notes": ["Our DFT code projects the states on free atoms' orbitals, made orthogonal by Löwdin's method, and our own script averages over energy, so counts and shares are approximate.", "A shell's centre is the mean energy of the middle 80% of its filled states, over all its element's atoms, and its marks are the means around their 10% and 90% points. Its count includes its share of the bonds, so a formally empty shell has one too.", "What a shell has below the lowest energy that is counted, as in the 2s bands of N, O and F, is left out, so its count can be short.", "Energies are from the Fermi level, and states are counted down to −12 eV, or −17 for Bi 6s. A shell may have gaps between its marks, so its centre is a mean and needn't be a level. Weight in a distant band can pull a mark far out, and the centre too.", "Densities of states are of both spins, and are converged to about 5%, except beside narrow peaks and in dips. Those at the Fermi level are averaged over about 0.1 eV, so beside a steep edge they take in its tail.", "The rest of the states lies in shells that aren't named, such as most elements' outer s, or in no orbital, as between the atoms. Most metals' empty p shells aren't projected on, so their neighbours' counts and shares take in part of that weight.", "The d shell of Ce is wide enough to take in part of the neighbours' states, so its weight in the filled states and at the Fermi level can be too high.", "These states are calculated without spin–orbit coupling, which would split Bi 6p, Ce 4f and Se 4p.", "The remaining notes are on the crystal's structure and ground state.", "r²SCAN leaves the 4f electron of trivalent Ce at the Fermi level, which can make an insulator a metal. A partly filled 4f shell has several states in r²SCAN, and a calculation can end in one that is up to 0.1 eV per atom above the lowest.", "r²SCAN can give a metal moments that are too large, or that the real one lacks, and can choose the wrong order."], "caution": "The crystal's structure or ground state is in some doubt; see the notes after the results.", "structure": {"origin_choice": 2, "cell": {"a": 4.108, "c": 14.449}, "sites": [["Ce", "2c", 0.25, 0.25, 0.0826], ["Bi", "2c", 0.25, 0.25, 0.6297], ["O", "2a", 0.75, 0.25, 0], ["Se", "2c", 0.25, 0.25, 0.3934], ["Se", "2c", 0.25, 0.25, 0.8156]], "relaxed_in": "r²SCAN", "starting_structure": "a calculated one from the Alexandria database"}, "values": {"filled_shells": {"Ce 5d": {"electrons_per_atom": 1.3, "centre_eV": -4.35, "lower_mark_eV": -5.3, "upper_mark_eV": -2.4}, "Ce 4f": {"electrons_per_atom": 1.1, "centre_eV": -0.67, "lower_mark_eV": -3.9, "upper_mark_eV": 0.0}, "Bi 6s": {"electrons_per_atom": 1.9, "centre_eV": -11.45, "lower_mark_eV": -14.6, "upper_mark_eV": -5.2}, "Bi 6p": {"electrons_per_atom": 2.1, "centre_eV": -4.26, "lower_mark_eV": -5.8, "upper_mark_eV": -2.0}, "O 2p": {"electrons_per_atom": 4.7, "centre_eV": -4.31, "lower_mark_eV": -5.1, "upper_mark_eV": -3.1}, "Se 4p": {"electrons_per_atom": 4.6, "centre_eV": -3.08, "lower_mark_eV": -5.3, "upper_mark_eV": -1.8}}, "states_at_the_fermi_level_per_eV_per_atom": 0.71, "mean_states_per_eV_per_atom_in_ranges_from_the_fermi_level": {"−1.5 to 0 eV": 0.14, "−0.3 to 0 eV": 0.64, "0 to 0.3 eV": 0.31, "0 to 1.5 eV": 0.83}, "shares_at_the_fermi_level_percent": {"Ce 4f": 82, "Bi 6p": 11, "Se 4p": 2, "Ce 5d": 1, "O 2p": 1, "the rest": 2}, "states_at_the_fermi_level_per_eV_per_atom_of_its_element": {"Ce 5d": 0.035, "Ce 4f": 2.9, "Bi 6s": 0.005, "Bi 6p": 0.4, "O 2p": 0.033, "Se 4p": 0.039}}, "ground_state": {"method": "r²SCAN", "program": "our DFT code", "energy_above_hull_meV_per_atom": 5, "magnetic_order": "antiferromagnetic", "kind_of_order_is_decided_in_this_method": false}, "notes_on_the_results": {"notes": ["Within 1.5 eV of the Fermi level the density of states, per eV and atom and averaged over about 0.1 eV, is highest (3.02) at the upper end of that range. Unaveraged, it is under 0.002, as in a gap or a very light band, from about −1.17 to −0.42 eV.", "The remaining notes are on the crystal's structure and ground state.", "The magnetic order is undecided, since the lowest states are too close to rank with confidence.", "In its magnetic order, a distortion strains the crystal by up to 1.0%, which is averaged out in the structure that is given."]}, "run_times": {"this_property": ["Our DFT code, r²SCAN single point with density of states (20 atoms, 135 k-points, 640-point k-mesh for the density of states, spin-polarised): 5.1 min on 16 vCPUs (Intel Xeon)."]}}